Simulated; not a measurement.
{"material": "amorphous HfSiO₄ on InAs", "family": "amorphous insulators on silicon, germanium and other cubic channels", "design": {"channel": "InAs", "host": "Si", "guest": "Hf", "share": 0.5, "nitrogen": 0}, "what": "one cell of amorphous HfSiO₄", "formula": "Hf18O72Si18", "method": "Quenched from the melt with the learned potential PET-MAD, which also gave the vibrations, and relaxed with its cell in r²SCAN (our DFT code). The gap with vibrations is from one snapshot, so its difference from the gap at rest is noisy. A gap is at Γ. It passes over one filled level for every 20 anions, and up to as many empty ones that are spread over fewer than ten atoms. The optical permittivity is from r²SCAN in VASP.", "check_against_measurements": {"summary": "This method failed its check, against internal photoemission from one group on 12 channels and photoemission from seven groups on silicon. Between channels, a change in the insulator's conduction edge over the channel's valence edge was 0.68 eV off (root mean square), where 0.5 was allowed and predicting no change gives 0.70. A change of insulator was 0.69 eV off for electrons, against 0.64, and 0.87 for holes, against 0.92. Without silica, both were about twice as far off as predicting no change. Against internal photoemission, the conduction edges of insulators other than silica lay 0.5 eV too low on silicon, on average, and 0.5 eV too high on germanium. Barriers for holes were 0.7 eV too high on average, and Al₂O₃'s and HfO₂'s on silicon 0.9 to 2.3 eV too high. Nine of the alloy channels weren't compared, SiGe among them. The channel's gap, which the barrier for electrons subtracts, is unchecked, as are the density, the permittivity and the bonds.", "properties": {}}, "caveats": ["By our own rule, a cell is partly crystallised if its cations' strongest Bragg peak is over half a perfect crystal's. Glassy ones have 0.15 to 0.4 of it, and some lie between.", "The hybrid's gaps of these glasses can miss those of real films by about 2 eV either way. Silica's is 9.9 eV against a measured 8.9 (Afanas'ev and Stesmans, 2000)."], "quench_ps": 13.8, "partly_crystallised": false, "density_g_cm3": 5.183, "optical_permittivity_zz": 2.958, "gap_ev": {"r2scan": 5.053, "hse06": 6.194, "dielectric_dependent_pbe0": 7.832, "dielectric_dependent_pbe0_with_vibrations": 7.375}, "cations": {"Hf": {"anions_around": 6.0, "median_bond_angstrom": 2.088}, "Si": {"anions_around": 4.0, "median_bond_angstrom": 1.626}}, "largest_force_left_ev_angstrom": 0.03, "structure_from_learned_potential": {"lattice_angstrom": [[11.554, 0.0, 0.0], [0.0, 11.554, 0.0], [0.0, 0.0, 11.554]], "sites_fractional": [["O", 0.9206, 0.5626, 0.9309], ["Hf", 0.7049, 0.9215, 0.5319], ["O", 0.3959, 0.328, 0.7177], ["O", 0.0589, 0.6427, 0.7699], ["Si", 0.5699, 0.296, 0.3676], ["Hf", 0.1329, 0.122, 0.015], ["O", 0.0311, 0.4807, 0.6139], ["O", 0.5866, 0.4111, 0.4463], ["Hf", 0.4958, 0.3344, 0.0744], ["O", 0.2969, 0.6906, 0.0937], ["O", 0.0067, 0.9252, 0.4914], ["O", 0.2517, 0.8282, 0.7125], ["Si", 0.789, 0.5476, 0.8813], ["O", 0.6797, 0.4081, 0.1404], ["O", 0.5228, 0.3632, 0.909], ["O", 0.9923, 0.1346, 0.4069], ["Hf", 0.1648, 0.8716, 0.5671], ["Hf", 0.2255, 0.8638, 0.0916], ["O", 0.3125, 0.8764, 0.9279], ["O", 0.3003, 0.6536, 0.8679], ["O", 0.6317, 0.6387, 0.2046], ["O", 0.6873, 0.9605, 0.7355], ["O", 0.9619, 0.2525, 0.6265], ["O", 0.4089, 0.0681, 0.7763], ["O", 0.768, 0.7902, 0.6302], ["Hf", 0.2622, 0.1616, 0.7043], ["Si", 0.0075, 0.665, 0.8951], ["O", 0.5021, 0.752, 0.3573], ["O", 0.9347, 0.7834, 0.9065], ["O", 0.786, 0.4253, 0.8173], ["O", 0.1583, 0.3998, 0.2322], ["O", 0.2379, 0.5525, 0.6567], ["O", 0.4954, 0.5219, 0.0893], ["Si", 0.4601, 0.7426, 0.4866], ["Si", 0.5249, 0.3608, 0.7705], ["Si", 0.907, 0.0706, 0.8495], ["O", 0.817, 0.165, 0.8046], ["O", 0.1996, 0.4921, 0.0052], ["O", 0.3373, 0.8205, 0.483], ["O", 0.8817, 0.9826, 0.2181], ["Si", 0.106, 0.597, 0.6453], ["O", 0.4528, 0.6199, 0.5525], ["Hf", 0.801, 0.8429, 0.798], ["O", 0.4227, 0.0069, 0.3767], ["O", 0.5369, 0.4951, 0.7132], ["O", 0.3304, 0.8445, 0.2394], ["O", 0.3564, 0.5743, 0.2894], ["O", 0.5061, 0.7945, 0.0694], ["Si", 0.6345, 0.5443, 0.1058], ["Hf", 0.9411, 0.8799, 0.0649], ["O", 0.0901, 0.1181, 0.2081], ["Si", 0.3279, 0.9066, 0.3624], ["Si", 0.4561, 0.0849, 0.49], ["Hf", 0.3728, 0.4691, 0.61], ["O", 0.4854, 0.1697, 0.0487], ["O", 0.7788, 0.4691, 0.3398], ["Si", 0.1911, 0.3835, 0.092], ["Si", 0.2364, 0.6246, 0.9885], ["O", 0.092, 0.9493, 0.0031], ["Hf", 0.5229, 0.9455, 0.743], ["O", 0.1107, 0.6935, 0.9879], ["O", 0.1774, 0.3007, 0.6462], ["Si", 0.6072, 0.8753, 0.02], ["Si", 0.7671, 0.3643, 0.2473], ["O", 0.3439, 0.1229, 0.5585], ["O", 0.023, 0.1358, 0.8855], ["O", 0.2806, 0.031, 0.0893], ["Si", 0.766, 0.8925, 0.228], ["Hf", 0.7882, 0.2994, 0.7058], ["O", 0.1017, 0.7101, 0.5625], ["O", 0.4775, 0.3287, 0.266], ["Hf", 0.0345, 0.265, 0.2915], ["O", 0.6667, 0.9357, 0.1354], ["O", 0.8565, 0.9866, 0.9513], ["O", 0.7863, 0.3771, 0.5505], ["Si", 0.7184, 0.4625, 0.4676], ["Hf", 0.6264, 0.6509, 0.6565], ["O", 0.6903, 0.2612, 0.3045], ["Hf", 0.0332, 0.9852, 0.3179], ["Hf", 0.3935, 0.0609, 0.959], ["Hf", 0.3253, 0.4174, 0.3021], ["O", 0.1422, 0.0418, 0.6441], ["O", 0.7023, 0.5875, 0.5256], ["O", 0.2556, 0.158, 0.8936], ["O", 0.5425, 0.9681, 0.9295], ["Hf", 0.459, 0.6888, 0.1994], ["O", 0.7517, 0.6469, 0.7863], ["O", 0.3254, 0.3463, 0.1132], ["Si", 0.3293, 0.7846, 0.8203], ["O", 0.3337, 0.3925, 0.4663], ["O", 0.559, 0.7996, 0.5732], ["O", 0.6192, 0.277, 0.7138], ["O", 0.0786, 0.8599, 0.1958], ["Hf", 0.9645, 0.0746, 0.58], ["O", 0.9246, 0.9774, 0.7402], ["O", 0.1003, 0.2901, 0.053], ["O", 0.7024, 0.5652, 0.9876], ["O", 0.8312, 0.7858, 0.1616], ["O", 0.7999, 0.0591, 0.5459], ["O", 0.8921, 0.317, 0.2144], ["O", 0.6962, 0.8148, 0.9315], ["Si", 0.0616, 0.3458, 0.5795], ["O", 0.465, 0.7842, 0.7776], ["O", 0.5443, 0.0106, 0.5704], ["O", 0.7271, 0.8897, 0.3624], ["O", 0.1985, 0.9495, 0.3966], ["O", 0.0735, 0.3428, 0.4401], ["O", 0.5291, 0.1915, 0.4441]]}, "structure_after_r2scan": {"lattice_angstrom": [[11.872, -0.118, -0.115], [-0.118, 11.679, 0.113], [-0.115, 0.113, 11.256]], "sites_fractional": [["O", 0.9243, 0.5609, 0.9319], ["Hf", 0.7005, 0.9271, 0.5349], ["O", 0.4049, 0.335, 0.7186], ["O", 0.0613, 0.6415, 0.769], ["Si", 0.577, 0.295, 0.3673], ["Hf", 0.1303, 0.1186, 0.0157], ["O", 0.0362, 0.4773, 0.6172], ["O", 0.6002, 0.4089, 0.4435], ["Hf", 0.4975, 0.3353, 0.0704], ["O", 0.2952, 0.6924, 0.0983], ["O", 0.0039, 0.9259, 0.4932], ["O", 0.2322, 0.8333, 0.7202], ["Si", 0.7932, 0.5461, 0.8852], ["O", 0.679, 0.4057, 0.1393], ["O", 0.5412, 0.3628, 0.9061], ["O", 0.9936, 0.134, 0.4056], ["Hf", 0.156, 0.8705, 0.5672], ["Hf", 0.2193, 0.8623, 0.0967], ["O", 0.3086, 0.8798, 0.935], ["O", 0.2956, 0.6616, 0.869], ["O", 0.6286, 0.6309, 0.2111], ["O", 0.6862, 0.9578, 0.7308], ["O", 0.9613, 0.2511, 0.6313], ["O", 0.4057, 0.0681, 0.7757], ["O", 0.7684, 0.7931, 0.6278], ["Hf", 0.2586, 0.1572, 0.6998], ["Si", 0.0078, 0.6644, 0.8938], ["O", 0.4967, 0.7552, 0.3532], ["O", 0.9329, 0.7781, 0.905], ["O", 0.7857, 0.4222, 0.8272], ["O", 0.1677, 0.3876, 0.2312], ["O", 0.2386, 0.5538, 0.6562], ["O", 0.5023, 0.5208, 0.0788], ["Si", 0.46, 0.7471, 0.4872], ["Si", 0.535, 0.364, 0.764], ["Si", 0.8985, 0.0679, 0.8534], ["O", 0.8094, 0.1607, 0.8094], ["O", 0.1975, 0.4968, 0.0062], ["O", 0.3426, 0.8255, 0.4888], ["O", 0.8839, 0.9774, 0.2184], ["Si", 0.1094, 0.5948, 0.644], ["O", 0.454, 0.6224, 0.5506], ["Hf", 0.7964, 0.8423, 0.8002], ["O", 0.4146, 0.0146, 0.3724], ["O", 0.5477, 0.4979, 0.7072], ["O", 0.321, 0.8472, 0.2439], ["O", 0.3649, 0.5628, 0.2839], ["O", 0.506, 0.7949, 0.071], ["Si", 0.637, 0.5422, 0.1067], ["Hf", 0.9423, 0.8711, 0.0681], ["O", 0.088, 0.1193, 0.2063], ["Si", 0.3236, 0.911, 0.3665], ["Si", 0.4536, 0.0882, 0.4887], ["Hf", 0.3736, 0.4763, 0.6143], ["O", 0.4732, 0.1735, 0.0471], ["O", 0.7883, 0.4643, 0.3351], ["Si", 0.1981, 0.3814, 0.0869], ["Si", 0.2331, 0.6287, 0.9911], ["O", 0.0873, 0.9464, 0.0039], ["Hf", 0.5233, 0.954, 0.75], ["O", 0.1098, 0.695, 0.9903], ["O", 0.1754, 0.2972, 0.6493], ["Si", 0.6044, 0.8765, 0.0204], ["Si", 0.7704, 0.3594, 0.2442], ["O", 0.3444, 0.1278, 0.5542], ["O", 0.0097, 0.1345, 0.8959], ["O", 0.2734, 0.0292, 0.0936], ["Si", 0.7674, 0.8907, 0.2286], ["Hf", 0.7898, 0.3006, 0.7117], ["O", 0.1034, 0.7066, 0.5557], ["O", 0.4828, 0.3278, 0.2653], ["Hf", 0.0341, 0.265, 0.2892], ["O", 0.6703, 0.935, 0.1339], ["O", 0.8519, 0.9748, 0.9525], ["O", 0.7955, 0.3872, 0.5571], ["Si", 0.7278, 0.464, 0.4638], ["Hf", 0.6378, 0.6492, 0.6457], ["O", 0.6932, 0.2583, 0.3055], ["Hf", 0.0327, 0.9854, 0.3182], ["Hf", 0.3856, 0.0585, 0.9616], ["Hf", 0.3328, 0.4086, 0.3017], ["O", 0.1391, 0.0435, 0.6425], ["O", 0.7092, 0.5906, 0.5123], ["O", 0.2493, 0.1482, 0.8893], ["O", 0.539, 0.9744, 0.9356], ["Hf", 0.4631, 0.6819, 0.1975], ["O", 0.7565, 0.6438, 0.7851], ["O", 0.3307, 0.3524, 0.1048], ["Si", 0.32, 0.7939, 0.8224], ["O", 0.3389, 0.3932, 0.4717], ["O", 0.5644, 0.7969, 0.5712], ["O", 0.6245, 0.2819, 0.7054], ["O", 0.074, 0.8569, 0.2022], ["Hf", 0.962, 0.0761, 0.5806], ["O", 0.919, 0.9798, 0.7414], ["O", 0.1117, 0.2888, 0.0403], ["O", 0.7148, 0.5708, 0.9957], ["O", 0.8265, 0.7839, 0.164], ["O", 0.8019, 0.0602, 0.5419], ["O", 0.8913, 0.3125, 0.211], ["O", 0.683, 0.815, 0.9256], ["Si", 0.0609, 0.3437, 0.584], ["O", 0.4467, 0.8031, 0.7713], ["O", 0.5378, 0.0089, 0.5693], ["O", 0.7266, 0.8901, 0.3641], ["O", 0.1967, 0.9494, 0.4004], ["O", 0.0685, 0.342, 0.4404], ["O", 0.532, 0.1925, 0.4466]]}, "run_times": ["r²SCAN and HSE06 on the channel's crystal in our DFT code (8 atoms): 52 s on 16 vCPUs (AMD EPYC).", "melt, quench and vibrations of the glass with PET-MAD, 6 runs (108 atoms): 848 to 2,033 s each on 4 vCPUs (AMD EPYC, Intel Xeon).", "r²SCAN relaxation of the glass in our DFT code, 6 runs (108 atoms): 125 to 521 s each on 16 vCPUs (AMD EPYC, Intel Xeon).", "levels of the glass in our DFT code, once with HSE06 and twice with dielectric-dependent PBE0, 6 runs (108 atoms): 339 to 556 s each on 16 vCPUs (AMD EPYC).", "melt and quench of the insulator on the channel with PET-MAD, 10 runs (262 atoms): 692 to 3,668 s each on 16 vCPUs (AMD EPYC, Intel Xeon).", "r²SCAN relaxation of the stack in our DFT code, 10 runs (262 atoms): 321 to 1,070 s each on 16 vCPUs (AMD EPYC, Intel Xeon)."]}